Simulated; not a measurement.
{"material": "amorphous C₆₆Si₃₄ at 2.610 g/cm³", "nominal_atomic_percent": {"C": 66.0, "Si": 34.0}, "how_its_cells_were_made": "Learned potentials (NEPs) cooled 6 melts of about 100 atoms (starting temperature 3700 to 4300 K) at 8.4 to 33 K/ps, at the stated density. Of several coolings of each, the amorphous one of lowest energy was annealed by the learned potential PET-MAD. The amorphous ones were 4 from NEP89 and 1 from the NEP fitted to PBEsol. VASP, in r²SCAN+rVV10 without spin, then relaxed each glass's atoms at 0 K. Springs hindered gas molecules from forming while it was hot. The density is an input. So fast a quench leaves far more dangling bonds than a real film has, and the composition may really crystallise or unmix.", "remarks": ["Some of these results are doubtful; see the notes after them."], "cell": "Number 1 of 5. One cell's values scatter about the glass's.", "atoms_in_the_cell": {"C": 66, "Si": 34}, "structure": {"method": "A learned potential's quench, last relaxed in r²SCAN+rVV10 by our DFT code.", "cubic_cell_side_angstrom": 10.36, "positions_angstrom": {"C": [[5.89, 1.15, 3.68], [3.02, 3.66, 1.49], [7.52, 7.24, 2.96], [0.53, 7.36, 4.62], [5.74, 2.85, 1.81], [1.47, 6.98, 8.15], [7.0, 9.94, 9.06], [6.55, 10.21, 4.13], [8.76, 10.24, 5.11], [8.05, 10.34, 3.87], [8.08, 4.82, 1.34], [8.84, 7.05, 9.55], [5.87, 9.94, 9.81], [1.38, 7.38, 3.46], [0.83, 7.24, 2.16], [8.09, 8.79, 7.08], [4.4, 8.53, 8.5], [4.21, 3.68, 4.3], [5.92, 3.29, 7.92], [6.15, 1.61, 2.45], [2.82, 3.65, 6.29], [5.78, 7.74, 0.27], [3.16, 0.93, 5.02], [9.7, 7.93, 8.86], [5.39, 9.5, 6.32], [7.84, 9.79, 6.05], [10.05, 4.6, 7.14], [6.94, 8.73, 8.1], [8.97, 5.25, 6.67], [3.05, 6.49, 0.11], [9.84, 6.94, 2.03], [5.89, 8.92, 3.49], [4.34, 9.07, 3.57], [7.93, 5.76, 6.12], [8.99, 7.22, 3.13], [2.45, 9.42, 1.06], [5.45, 4.62, 10.25], [5.53, 0.38, 0.57], [4.63, 6.4, 3.56], [0.39, 4.7, 10.22], [1.0, 0.35, 3.98], [3.14, 10.18, 0.15], [2.35, 0.97, 3.7], [0.44, 2.06, 1.61], [4.21, 5.72, 7.72], [0.83, 8.08, 9.13], [5.55, 6.49, 4.72], [9.51, 7.45, 4.41], [6.62, 7.64, 4.2], [3.43, 1.18, 7.85], [8.09, 2.43, 6.63], [0.6, 1.52, 6.86], [5.18, 5.82, 2.42], [7.83, 10.23, 1.37], [3.06, 7.8, 5.71], [8.61, 0.08, 2.61], [9.45, 8.63, 7.64], [0.38, 9.17, 7.04], [6.56, 0.67, 1.42], [5.17, 8.68, 9.75], [5.52, 8.82, 7.52], [4.11, 0.72, 0.89], [1.2, 9.46, 8.39], [6.51, 9.93, 5.61], [3.54, 4.38, 5.35], [8.23, 2.47, 9.99]], "Si": [[4.35, 2.63, 0.52], [6.79, 8.53, 1.77], [3.3, 6.96, 8.63], [9.32, 5.86, 0.58], [3.38, 10.23, 2.45], [7.1, 5.46, 2.65], [4.32, 2.52, 8.63], [1.72, 7.8, 0.58], [6.69, 4.91, 4.91], [8.42, 0.5, 9.93], [4.14, 6.23, 5.97], [10.28, 0.69, 2.63], [4.53, 4.05, 2.6], [1.95, 2.48, 2.46], [3.18, 7.57, 3.86], [6.4, 2.95, 6.15], [1.34, 7.66, 6.33], [5.73, 5.06, 8.54], [4.75, 2.0, 4.85], [7.56, 2.63, 8.3], [9.79, 2.86, 6.68], [0.33, 0.89, 8.76], [4.83, 6.14, 0.66], [2.2, 4.83, 0.34], [0.87, 5.2, 8.43], [10.16, 2.81, 0.03], [2.45, 1.83, 6.49], [3.83, 9.52, 5.35], [8.02, 7.54, 5.55], [7.07, 7.08, 9.09], [3.03, 10.01, 8.65], [6.94, 3.68, 0.61], [0.17, 0.13, 5.61], [3.0, 4.31, 8.0]]}}, "density": {"method": "It's an input.", "g_per_cm3": 2.61}, "pressure": {"method": "The static pressure at that density, in r²SCAN+rVV10 by our DFT code.", "known_error": "It was within 1.5 GPa of VASP's in 19 films. It depends on the quench, and isn't a prediction of a deposited film's stress.", "gpa": 0.7}, "thermal_conductivity": {"method": "Calculated by the harmonic theory of Allen and Feldman, in r²SCAN+rVV10 without spin, by our plane-wave PAW DFT code. That relaxed the cell's atoms again at its volume, to 0.003 eV/Å, and found its force constants by perturbation theory, at 500 eV and the k-point (¼, ¼, ¼). They were interpolated to 4×4×4 wavevectors. The long-ranged forces of the Born charges are left out in this cell, where the filled and empty levels at that k-point, which may be a defect's, lie within 0.5 eV, and the levels there are smeared by 0.05 eV. A mode's diffusivity sums its couplings to the others by the heat flux, and we gave that sum's delta function a Gaussian's standard deviation of 1.9 meV, which is four spacings of the lower half of the modes. The modes have Bose–Einstein statistics, and the structure is frozen at every temperature. Anharmonicity, the long free paths of sound waves, any electrons' heat and a film's interfaces are left out.", "known_error": "It failed its check, and can read far too low. For 17 films of silicon nitride, silicon and carbon at room temperature, it gave a median 0.7 of the measured value, and 0.4 to 1.0 for eight in ten. It told them apart no better than one constant does. Hydrogenated silicon came out at a third of the measured value, and a bulk diamond-like carbon at under a tenth. Three carbon films read 0.8 to 1.5 at room temperature, and 0.4 to 0.9 at 100 K.", "cautions": ["Some of these results are doubtful; see the notes after them."], "at_300_k_w_per_m_k": 1.13, "along_x_y_and_z_at_300_k_w_per_m_k": [1.22, 0.908, 1.26], "by_temperature_w_per_m_k": {"100 K": 0.439, "150 K": 0.704, "200 K": 0.898, "250 K": 1.03, "300 K": 1.13, "400 K": 1.25, "500 K": 1.32, "600 K": 1.36}, "notes_on_the_results": {"cautions": ["In this cell, halving or doubling the Gaussian changes the value at 100 K by 18%."]}}, "notes_on_the_results": {"remarks": ["1 of the 6 melts ended with crystallites or stacked layers, and is left out."]}, "run_times": ["r²SCAN+rVV10 relaxation, perturbation theory and Allen–Feldman sums in our DFT code (100 atoms): 399 s on 16 vCPUs (AMD EPYC)."]}